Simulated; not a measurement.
{"formula": "Mg3Au2", "space_group": "I4/mmm", "property": "orbital make-up of the electronic states", "method": {"name": "r²SCAN, with Löwdin's projections of the states", "program": "our DFT code", "known_error": "In our tests on 61 crystals, our DFT code and VASP agreed within 0.05 eV on a centre and 1 point on a share nine times in ten, but another choice of orbitals often changes a share by 10 to 60% of itself, and typically moves a centre by 0.1 eV, or by 0.3 for an early metal's d and 0.7 for a metal's p."}, "notes": ["Our DFT code projects the states on free atoms' orbitals, made orthogonal by Löwdin's method, and our own script averages over energy, so counts and shares are approximate.", "A shell's centre is the mean energy of the middle 80% of its filled states, over all its element's atoms, and its marks are the means around their 10% and 90% points. Its count includes its share of the bonds, so a formally empty shell has one too.", "Energies are from the Fermi level, and states are counted down to −12 eV. A shell may have gaps between its marks, so its centre is a mean and needn't be a level. Weight in a distant band can pull a mark far out, and the centre too.", "Densities of states are of both spins, and are converged to about 5%, except beside narrow peaks and in dips. Those at the Fermi level are averaged over about 0.1 eV, so beside a steep edge they take in its tail.", "These states are calculated without spin–orbit coupling, which would split Au 5d."], "caution": "Some of these results are doubtful; see the notes after them.", "values": {"filled_shells": {"Au 5d": {"electrons_per_atom": 9.8, "centre_eV": -5.13, "lower_mark_eV": -6.0, "upper_mark_eV": -4.1}}, "states_at_the_fermi_level_per_eV_per_atom": 0.27, "mean_states_per_eV_per_atom_in_ranges_from_the_fermi_level": {"−1.5 to 0 eV": 0.29, "−0.3 to 0 eV": 0.27, "0 to 0.3 eV": 0.26, "0 to 1.5 eV": 0.28}, "shares_at_the_fermi_level_percent": {"Au 5d": 6, "the rest": 94}, "states_at_the_fermi_level_per_eV_per_atom_of_its_element": {"Au 5d": 0.042}}, "structure": {"cell": {"a": 3.397, "c": 15.782}, "sites": [["Mg", "2a", 0, 0, 0], ["Mg", "4e", 0, 0, 0.19], ["Au", "4e", 0, 0, 0.3979]], "relaxed_in": "r²SCAN", "starting_structure": "a calculated one from the Alexandria database"}, "ground_state": {"method": "r²SCAN", "program": "our DFT code", "energy_above_hull_meV_per_atom": 47, "magnetic_order": "none"}, "notes_on_the_results": {"notes": ["Within 1.5 eV of the Fermi level the density of states, per eV and atom and averaged over about 0.1 eV, is highest (0.32) at +1.20 eV. Within 1.5 eV of the Fermi level it is lowest (0.26) at +0.30 eV.", "The rest of the states lies in shells that aren't named, such as most elements' outer s, or in no orbital, as between the atoms. At the Fermi level it is so large that the named shells are a poor description. Most metals' empty p shells aren't projected on, so their neighbours' counts and shares take in part of that weight.", "The remaining notes are on the crystal's structure and ground state.", "Another structure of this formula, one from Alexandria in space group P-3m1, lies 34 meV per atom below the crystal."]}, "run_times": {"this_property": ["Our DFT code, r²SCAN single point with density of states (5 atoms, 11×11×11 k-mesh, 20×20×20 k-mesh for the density of states): 8 s on 16 vCPUs (AMD EPYC)."]}}